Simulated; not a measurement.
{"formula": "KMnO2", "space_group": "P2_1/m", "property": "magnetic ordering temperature, exchange couplings and magnons", "method": {"name": "r²SCAN linear response, with a classical Monte Carlo", "program": "The DFT code and UppASD 6.0.2"}, "notes": ["These values belong to the calculated collinear order, which may well not be the real one, and another order would have others.", "The spins are turned slightly, with all the electrons free to relax, and the energy is mapped on E = −Σ J e·e over pairs of unit vectors, so a positive J favours parallel spins.", "The response leaves out the U with which the crystal was relaxed.", "The model leaves out anisotropy, which can hold a collinear order against a small gain.", "The Curie–Weiss temperature is much rougher than an ordering temperature, and can have the wrong sign where couplings compete.", "A coupling's neighbours are the number of such pairs that an atom of its first site has, on average.", "With the same couplings, quantum spins S would have mean-field and Curie–Weiss temperatures (S + 1)/S times as large as these classical ones.", "An element's sites are numbered as they come in the structure.", "The remaining notes are on the crystal's structure and ground state.", "In our tests on oxides, the gap in r²SCAN with a U missed measured ones by 0.5 eV on average, and was about as often too wide as too narrow.", "r²SCAN+U can choose the wrong magnetic order, or give one to a crystal that really has none."], "caution": "Some of these results are doubtful; see the notes after them.", "structure": {"cell": {"a": 6.239, "b": 11.32, "c": 10.107, "beta": 94.68}, "sites": [["K", "2e", 0.0767, 0.25, 0.178], ["K", "2e", 0.8325, 0.25, 0.5758], ["K", "4f", 0.0636, 0.6054, 0.1166], ["K", "4f", 0.1874, 0.0361, 0.4137], ["Mn", "2e", 0.3588, 0.25, 0.7201], ["Mn", "2e", 0.6214, 0.25, 0.272], ["Mn", "4f", 0.3637, 0.001, 0.7303], ["Mn", "4f", 0.4857, 0.1251, 0.0108], ["O", "2e", 0.2955, 0.25, 0.9452], ["O", "2e", 0.687, 0.25, 0.0547], ["O", "4f", 0.1646, 0.1213, 0.6691], ["O", "4f", 0.1921, 0.6276, 0.6587], ["O", "4f", 0.3078, 0.5018, 0.9424], ["O", "4f", 0.4235, 0.1222, 0.2289], ["O", "4f", 0.4318, 0.6263, 0.2666]], "relaxed_in": "r²SCAN+U (U = 1.7 eV on Mn)", "starting_structure": "a calculated one from the Materials Project"}, "values": {"curie_temperature_K": null, "mean_field_temperature_K": null, "curie_weiss_temperature_K": -354, "model_keeps_the_order": false, "magnon_bandwidth_meV": null, "mean_spins_with_what_they_induce_μB": {"Mn1": 3.94, "Mn2": 3.94, "Mn3": 3.94, "Mn4": 3.94}, "chief_couplings": [{"pair": "Mn1–Mn3", "distance_Å": 2.82, "neighbours": 2, "spins": "opposed", "J_meV": -30.7}, {"pair": "Mn4–Mn4", "distance_Å": 2.83, "neighbours": 1, "spins": "opposed", "J_meV": -25.3}, {"pair": "Mn4–Mn4", "distance_Å": 2.85, "neighbours": 1, "spins": "opposed", "J_meV": -23.2}, {"pair": "Mn2–Mn3", "distance_Å": 2.84, "neighbours": 2, "spins": "opposed", "J_meV": -22.6}, {"pair": "Mn2–Mn3", "distance_Å": 6.88, "neighbours": 2, "spins": "opposed", "J_meV": -0.04}, {"pair": "Mn2–Mn4", "distance_Å": 3.05, "neighbours": 2, "spins": "half opposed", "J_meV": -22.7}, {"pair": "Mn3–Mn4", "distance_Å": 3.06, "neighbours": 1, "spins": "half opposed", "J_meV": -18.4}, {"pair": "Mn3–Mn4", "distance_Å": 3.2, "neighbours": 0.5, "spins": "opposed", "J_meV": -11.5}, {"pair": "Mn3–Mn4", "distance_Å": 3.2, "neighbours": 0.5, "spins": "parallel", "J_meV": -7.8}, {"pair": "Mn1–Mn2", "distance_Å": 4.94, "neighbours": 1, "spins": "parallel", "J_meV": -1.5}]}, "ground_state": {"method": "r²SCAN+U", "program": "dft", "energy_above_hull_meV_per_atom": 0, "magnetic_order": "ferrimagnetic", "kind_of_order_is_decided_in_this_method": null}, "notes_on_the_results": {"notes": ["In this calculation it is an insulator.", "All of one atom's couplings add up to: Mn1 +60.7, Mn2 +44.1, Mn3 +54.8, Mn4 +51.5 meV. In such a sum each counts as positive where it favours this order. The model fades them out between 7 and 14 Å, and each sum is of the faded ones, though the chief couplings are given whole. Pairs that the crystal's symmetry relates have different couplings in this order, which no Heisenberg model on a rigid lattice would give. One cause may be that the order strains the cell, so that the pairs' lengths differ from those listed by up to 0.02 Å. The couplings are therefore averaged, and then add up to: Mn1 +58.9, Mn2 +43.0, Mn3 +52.3, Mn4 +47.6 meV. In the model, parallel spins lie 71 meV per spin above this order, with the structure held.", "Cooled in UppASD, the model ends in a spiral or canted state, 3.0 meV per spin below this order. That gain is 10.6% of the cooled state's energy. In that state the Mn2–Mn4 pairs at 3.05 Å that are parallel in this order have a mean cosine of −0.24, and the Mn3–Mn4 pairs at 3.06 Å that are parallel in this order have a mean cosine of −0.42. That is for the averaged couplings. With those that were calculated, a small turn lowers this order's energy.", "In a classical Monte Carlo (UppASD) the cooled state orders at 32 K, against 220 K in mean field. Since that state isn't the collinear order that was calculated, neither of its temperatures is given as a value. Couplings from small turns may not hold so far from the calculated order, so they suggest only that turning some spins would lower it. Its couplings of over a twentieth of the strongest join the spins only into chains. The Monte Carlo's figure then rests on what little holds the order together, and on the shape of the sample that was simulated, so it isn't given as a value. Whether and where the real crystal orders would also depend on quantum fluctuations and on the anisotropy, which is left out.", "The response is on a k-mesh of 45 points, with a smearing of 0.05 eV.", "For Cr, Mn, Fe and Ni, r²SCAN's couplings are usually too strong (judging by Alaei et al., arXiv:2504.15764). Classical spins order too low, which partly hides that in the temperature.", "The remaining notes are on the crystal's structure and ground state.", "Whether the kind of order is decided isn't given, since it didn't pass our checks.", "Its opposed Mn moments are equal, as in an antiferromagnet, and it counts as ferrimagnetic only because no symmetry relates their sites.", "In its magnetic order, a distortion shifts atoms by up to 0.02 Å, which is averaged out in the structure that is given."]}, "run_times": {"this_property": ["r²SCAN single point (48 atoms, 24 k-points, spin-polarised, light settings): 3.6 min on 16 vCPUs (Intel Xeon).", "r²SCAN single point with exchange couplings (48 atoms, 45 k-points, spin-polarised): 14 min on 60 vCPUs (Intel Xeon).", "UppASD, classical Heisenberg Monte Carlo temperature scan with the model's ground state (12 spins and 1,170 couplings per cell, supercells of some thousands of spins): 11 min on 2 vCPUs (AMD EPYC).", "Together these used 16 vCPU-hours."]}}